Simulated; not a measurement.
{"formula": "BaAl2O4", "space_group": "P6_322", "property": "barrier to an ion's migration", "of": {"ion": "Ba", "charge": 2, "mechanism": "interstitial", "path": "the easiest"}, "method": {"name": "HSE06 in a supercell, on paths from nudged elastic bands in the learned potential PET-MAD", "program": "The DFT code, with UPET 0.3.1 and ASE 3.30 for the paths", "known_error": "In our tests on 21 barriers of charged defects in insulators, nearly all of them vacancies, HSE06 missed the measured one by 0.16 eV on average and was too low in 17, where r²SCAN missed by 0.13 eV."}, "notes": ["The barrier is the least energy, above the lowest form of one isolated interstitial, at which the hops that were found join into an endless path. The energy to make the interstitial, its binding to other defects, and zero-point motion are left out.", "The supercell has 56 atoms and repeats every 8.9 Å, with the crystal's lattice held. The interstitial is made by adding Ba²⁺, against a uniform background charge, so no polaron goes with it. The lattice is r²SCAN's, and HSE06's own could give another barrier. The potential has no notion of charge, so its own energies may be those of another charge.", "The potential's own values and the hops' lengths come from structures that the learned potential PET-MAD relaxed and DFT didn't. The potential was trained on r²SCAN, and has no notion of charge.", "HSE06 samples the supercell's whole zone with one special k-point.", "Within one search, any second potential only recalculates the energies, with no atom moved, and its figures aren't given here.", "Fixed settings of the search for hops, unless a run says otherwise: BFGS relaxes the defect's forms to 0.015 eV/Å or for 150 steps, whichever comes first. A band starts with 5 to 9 images between its ends, and has springs of 1 eV/Å² and the improved tangent. FIRE moves it to 0.3 eV/Å or for 25 steps, and then, with its top image climbing and looser limits for the others, to 0.04 eV/Å or for 80 steps. A band that passes a resting place is split there. A top image that hasn't settled is then moved on its own, by BFGS. A hop is given up if its ends relax to other places, if over 0.12 eV/Å is left on its top image, or if an atom jumps over 2.2 Å between images. In a larger cell BFGS relaxes each form and saddle to 0.01 eV/Å or for 110 steps, with a saddle kept from moving along its band. Any band still running 120 minutes into the search is stopped, and so is any relaxation at 180 minutes.", "Fixed settings of DFT's correction of a hop: it takes up to 10 quasi-Newton steps, which start from the potential's force constants and move no atom over 0.2 Å. They end once the next is predicted to change the energy by under 0.02 eV, or 0.06 after the last that is allowed, and that change is added. A saddle whose first forces reach 0.15 eV/Å (rms) is also tested by a step off it, if any step is left. HSE06 takes its own such steps after the semilocal functional's, from that one's geometry and force constants wherever it has settled the cell.", "The remaining notes are on the crystal's structure and ground state.", "The gap in r²SCAN is typically 20 to 30% too narrow, by our tests."], "caution": "Some of these results are doubtful; see the notes after them.", "values": {"barrier_eV": 1.0, "path_crosses_the_crystal": "in the ab plane", "hops_calculated_in_DFT": [{"between": "two like interstitial sites", "atoms_move_by_Å": [3.03, 3.02], "saddle_above_the_lowest_form_eV": 1.0}], "neighbours_of_the_ion_that_moves_farthest": {"at_the_limiting_saddle": "8 O at 2.54 to 2.91 Å and 6 Al at 2.97 to 3.31 Å", "nearest_other_atom_there": "Ba at 3.55 Å", "nearest_O_there_had_they_not_moved": "2.47 to 3.27 Å", "nearest_O_when_it_is_on_its_lattice_site": "9 at 2.89 to 3.00 Å"}, "by_the_learned_potential_alone": {"barrier_without_size_correction_eV": null, "energies_along_the_limiting_hop_without_size_correction_eV": [0.0, 0.26, 0.85, 1.22, 1.25, 1.02, 0.48, 0.14, 0.01], "limiting_hop_bows_by_Å": 0.1}}, "structure": {"cell": {"a": 5.203, "c": 8.894}, "sites": [["Ba", "2b", 0, 0, 0.25], ["Al", "4f", "1/3", "2/3", 0.0541], ["O", "2c", "1/3", "2/3", 0.25], ["O", "6g", 0.6463, 0, 0]], "relaxed_in": "r²SCAN", "starting_structure": "a calculated one from the Materials Project"}, "ground_state": {"method": "r²SCAN", "program": "dft", "energy_above_hull_meV_per_atom": 0, "magnetic_order": "none"}, "notes_on_the_results": {"notes": ["In PET-MAD the perfect supercell is slightly unstable: relaxed from small random shifts, its atoms end up to 0.44 Å from their sites, and its energy falls by 1.9 meV per atom, or 0.11 eV in all. The hops are those of the distorted supercell, with one of each kind standing for the rest.", "As the potential relaxes it in this supercell, without DFT, the interstitial is at (0.67, 0.33, 0.25), with 8 O at 2.63 to 3.00 Å and 2 Al at 2.86 Å.", "The barrier isn't corrected for the strain between the defect and its periodic copies, which is often worth 0.1 eV. The potential's correction, from a cell of 168 atoms (13.7 Å), wasn't applied, since its energies, on structures that it relaxed and DFT didn't, shift there against each other by up to 0.39 eV, which is more than strain would explain, so the cell's size may matter more than usual. By a sum over point charges, the charge's interaction with its copies makes the barrier too high by about 0.7 eV divided by the static permittivity, which wasn't calculated.", "For comparison, r²SCAN by the DFT code puts the limiting saddle 1.13 eV above the same form of the interstitial, in the same supercell, where HSE06 has 1.00.", "On the interstitial and the saddle as r²SCAN had relaxed them, HSE06 found forces of 0.05 and 0.04 eV/Å (rms), so small that the gain from relaxing was only estimated.", "The potential's own barrier has no value, since the top of a hop that may decide the barrier changes from 1.25 to 0.86 eV between supercells of 56 and 168 atoms. Taken as they stand, its energies give 1.25 eV in this supercell.", "The search follows a limited number of forms and hops, and can miss a lower path. Of 5 candidate hops, 4 were followed to a saddle."]}, "run_times": {"this_property": ["HSE06 single point, 3 runs: from 15 s (14 atoms, 18 k-points) to 53 s (57 atoms, 1 k-point, charged cell) on 16 vCPUs (AMD EPYC), summing to 2.0 min.", "r²SCAN single point, 5 runs: from 3 s (14 atoms, 18 k-points) to 17 s (57 atoms, 1 k-point, charged cell) on 4 vCPUs (AMD EPYC), summing to 69 s.", "The learned potential PET-MAD, relaxations and nudged elastic bands for an interstitial's hops (57 atoms, at least 4 paths, minima and saddles relaxed again with 169 atoms): 9.3 min on 16 vCPUs (Intel Xeon).", "The learned potential PET-MAD, finite-difference Hessian to precondition DFT's steps, 2 runs (57 atoms): 32 s each on 4 vCPUs (Intel Xeon).", "Together these used 3.2 vCPU-hours."]}}